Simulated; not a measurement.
{"formula": "Cs3YSc2Se6", "space_group": "C2/m", "property": "orbital make-up of the electronic states", "method": {"name": "r²SCAN+rVV10, with Löwdin's projections of the states", "program": "our DFT code", "known_error": "In our tests on 61 crystals, our DFT code and VASP agreed within 0.05 eV on a centre and 1 point on a share nine times in ten, but another choice of orbitals often changes a share by 10 to 60% of itself, and typically moves a centre by 0.1 eV, or by 0.3 for an early metal's d and 0.7 for a metal's p."}, "notes": ["Our DFT code projects the states on free atoms' orbitals, made orthogonal by Löwdin's method, and our own script averages over energy, so counts and shares are approximate.", "A shell's centre is the mean energy of the middle 80% of its filled states, over all its element's atoms, and its marks are the means around their 10% and 90% points. Its count includes its share of the bonds, so a formally empty shell has one too.", "Energies are from the valence-band top, and states are counted down to −17 eV. A shell may have gaps between its marks, so its centre is a mean and needn't be a level. Weight in a distant band can pull a mark far out, and the centre too.", "The shares of the highest filled and the lowest empty state are means over any states that are degenerate with them. Those within 0.3 eV can differ, since a flatter band nearby can outweigh that state.", "The rest of the states lies in shells that aren't named, such as most elements' outer s, or in no orbital, as between the atoms. Most metals' empty p shells aren't projected on, so their neighbours' counts and shares take in part of that weight.", "The empty d shell of Cs isn't projected on, so the other atoms' shares take in part of that weight.", "The d shells of Y and Sc are wide enough to take in part of the neighbours' states, so their weight in the filled states can be too high.", "These states are calculated without spin–orbit coupling, which would split Cs 5p and Se 4p.", "The remaining notes are on the crystal's structure and ground state.", "The gap in r²SCAN+rVV10 is typically 20 to 30% too narrow, by our tests."], "structure": {"cell": {"a": 7.071, "b": 12.244, "c": 8.593, "beta": 105.94}, "sites": [["Cs", "2a", 0, 0, 0], ["Cs", "4g", 0, 0.3363, 0], ["Y", "2d", 0, 0.5, 0.5], ["Sc", "4h", 0, 0.1669, 0.5], ["Se", "4i", 0.2146, 0, 0.68], ["Se", "8j", 0.2332, 0.3272, 0.6814]], "relaxed_in": "r²SCAN+rVV10", "starting_structure": "a calculated one from the Alexandria database"}, "values": {"filled_shells": {"Cs 5p": {"electrons_per_atom": 6.0, "centre_eV": -8.63, "lower_mark_eV": -9.3, "upper_mark_eV": -8.3}, "Y 4d": {"electrons_per_atom": 1.8, "centre_eV": null, "lower_mark_eV": null, "upper_mark_eV": -1.1}, "Sc 3d": {"electrons_per_atom": 1.6, "centre_eV": null, "lower_mark_eV": null, "upper_mark_eV": -1.1}, "Se 4p": {"electrons_per_atom": 4.9, "centre_eV": -1.73, "lower_mark_eV": -2.9, "upper_mark_eV": -0.6}}, "shares_within_0.3_eV_of_the_valence_band_top_percent": {"Se 4p": 94, "Sc 3d": 2, "Y 4d": 1, "the rest": 3}, "shares_within_0.3_eV_of_the_conduction_band_bottom_percent": {"Sc 3d": 52, "Y 4d": 17, "Se 4p": 5, "the rest": 25}, "shares_of_the_highest_filled_state_percent": {"Se 4p": 98, "the rest": 1}, "shares_of_the_lowest_empty_state_percent": {"Sc 3d": 48, "Y 4d": 19, "Se 4p": 4, "the rest": 30}}, "ground_state": {"method": "r²SCAN+rVV10", "program": "our DFT code", "energy_above_hull_meV_per_atom": 8, "magnetic_order": "none"}, "notes_on_the_results": {"notes": ["Part of Y 4d lies far down, among the s bands, which pull its lower mark down to −11.4 eV, and can pull its centre too, which comes out at −2.89 eV, so neither is given as a value.", "Part of Sc 3d lies far down, among the s bands, which pull its lower mark down to −7.5 eV, and can pull its centre too, which comes out at −1.94 eV, so neither is given as a value.", "The highest energy at which Cs 5p holds most of the states is −8.13 eV, and the next band begins 4.60 eV above that."]}, "run_times": {"this_property": ["Our DFT code, r²SCAN+rVV10 single point with density of states (12 atoms, 75 k-points, 700-point k-mesh for the density of states): 35 s on 16 vCPUs (AMD EPYC)."]}}